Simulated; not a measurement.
{"formula": "Rb2RuTa3O12", "space_group": "R-3m", "property": "relaxed structure and formation energy", "method": {"name": "r²SCAN", "program": "dft", "known_error": "On oxides and halides in our tests, it missed measured formation enthalpies by 0.07 eV per atom and volumes by 1% on average. Its competing phases and elements may have used any of our builds. Put on one zero, their energies agreed within 0.13 meV per atom in nine of ten, but about one magnetic run in fifty ended in another state."}, "notes": ["A learned potential took the relaxation's first steps, and DFT finished it. No distortion of lower symmetry was looked for, except any that an order of spins or orbitals brings, so the crystal may be unstable against one.", "The values with spin–orbit coupling rest on a further run, with no atom moved and the spins started along c. All the others leave it out.", "The hull is built from a list of measured and predicted phases of these elements, in the same method. Most of those were relaxed by a learned potential and then loosely by DFT, which in a few left the potential's cell as it was.", "In our tests the cohesive energies of 22 transition metals missed by 0.4 eV per atom on average, and a compound carries its elements' errors in proportion.", "A label such as O1 counts that element's sites, in the structure's order.", "The formation energy is relative to bcc Rb, hcp Ru, bcc Ta and O₂ molecules.", "Our list of phases has no other structure of this formula, so none was compared.", "The magnetic orders were compared without spin–orbit coupling, which is strong on Ru, and can change which is lowest.", "r²SCAN can choose the wrong magnetic order, or give one to a crystal that really has none."], "caution": "Some of these results are doubtful; see the notes after them.", "values": {"formation_energy_eV_per_atom": -2.38, "energy_above_hull_meV_per_atom": 45, "cohesive_energy_eV_per_atom": 6.03, "band_gap_eV": 0.18, "gap_is_direct": false, "least_direct_gap_eV": 0.21, "density_g_per_cm3": 5.99, "volume_Å3_per_atom": 15.5, "magnetic_order": "ferromagnetic", "kind_of_order_is_decided_in_this_method": false, "net_moment_μB_per_formula_unit": 1.0, "formation_energy_with_spin_orbit_eV_per_atom": -2.378, "band_gap_with_spin_orbit_eV": 0.17, "dimensions_of_bonding": 3, "is_polar": false, "nearest_neighbours_Å": {"Ru–O": 1.87, "Ta–O": 1.96, "Rb–O": 3.15}, "neighbours": {"Rb": "18 O at 3.15 to 3.79 Å", "Ru": "6 O at 1.87 Å [RuO₆ octahedron]", "Ta": "6 O (4 at 1.96 and 2 at 1.99 Å) [TaO₆ octahedron]", "O1": "1 Ru at 1.87 Å, 1 Ta at 1.99 Å (Ru–O–Ta 142°) and 1 Rb at 3.34 Å", "O2": "2 Ta at 1.96 Å (140° apart) and 2 Rb at 3.15 and 3.64 Å"}, "shortest_distances_of_other_pairs_Å": {"Ru–Ta": 3.65, "Ta–Ta": 3.69}, "lowest_mixture_of_other_formulas": [{"formula": "RbTa5O13", "space_group": "Pbcm", "share_of_atoms": 0.422, "formation_energy_eV_per_atom": -3.065, "structure_is_by_analogy": true}, {"formula": "RbRuO4", "space_group": "I4_1/a", "share_of_atoms": 0.333, "formation_energy_eV_per_atom": -1.221, "structure_is_by_analogy": true}, {"formula": "Rb3Ta5O14", "space_group": "Pnma", "share_of_atoms": 0.244, "formation_energy_eV_per_atom": -2.962, "structure_is_from": "the Materials Project"}], "energy_above_that_mixture_meV_per_atom": 45}, "structure": {"cell": {"a": 7.372, "c": 17.78}, "sites": [["Rb", "6c", 0, 0, 0.3823], ["Ru", "3a", 0, 0, 0], ["Ta", "9d", 0.5, 0, 0.5], ["O", "18h", 0.12, 0.88, 0.9401], ["O", "18h", 0.1258, 0.8742, 0.189]], "relaxed_in": "r²SCAN", "before_relaxation": {"source": "a calculated one from the Alexandria database", "space_group": "R-3m", "cell": {"a": 7.458, "c": 18.037}, "sites": [["Rb", "6c", 0, 0, 0.3829], ["Ru", "3a", 0, 0, 0], ["Ta", "9d", 0.5, 0, 0.5], ["O", "18h", 0.12, 0.88, 0.9393], ["O", "18h", 0.1254, 0.8746, 0.1884]]}}, "notes_on_the_results": {"notes": ["Another state ties with parallel spins, which are shown by convention.", "Through its 6 O, Ru shares corners with 6 Ta. Through its 6 O, Ta shares corners with 2 Ru and 4 Ta (Ta–O–Ta 140°). That count leaves out Rb.", "The magnetic order is undecided, since the lowest states are too close to rank with confidence. The spins lie 7.3 Å or more apart and hardly couple, so they would be paramagnetic at all but the lowest temperatures.", "The gap depends on the order: in r²SCAN and on the same k-points, another state, with opposed spins and no net moment, has a gap that is 0.11 eV wider.", "The band gap is indirect, from the zone-boundary point k = (0, 0, 1.5) to the zone-boundary point k = (0, 0.5, 1). Both edges of the gap belong to the majority spin. The least direct gap within one spin lies at the zone-boundary point k = (0, 0.5, 1). Here k is in the reciprocal axes of the conventional cell.", "Spin–orbit coupling changes the gap by at most a third, and on average narrows the direct gaps by under a third of the least one, so the bands are taken not to be inverted by it.", "Without a U, the gap in r²SCAN of a compound with moments on an open d shell can be several times too narrow."]}, "run_times": {"relaxation_and_ground_state": ["The learned potential PET-MAD, first guess at the structure, which DFT may not use (18 atoms): 11 s on 4 vCPUs (AMD EPYC).", "r²SCAN single point, 4 runs (18 atoms): from 12 s (50 k-points, light settings) to 26 s (50 k-points, spin-polarised) on 4 vCPUs (Intel Xeon), summing to 76 s.", "r²SCAN single point, 7 runs (spin-polarised): from 10 s (18 atoms, 5×5×5 k-mesh) to 43 s (36 atoms, 98 k-points) on 16 vCPUs (Intel Xeon), summing to 2.6 min.", "r²SCAN relaxation (18 atoms, 4×4×4 k-mesh, spin-polarised, 4 steps): 9 s on 16 vCPUs (Intel Xeon).", "r²SCAN single point with band energies, 2 runs (18 atoms, 196 k-points, spin-polarised): 13 s (bands at 23 k-points) and 26 s (bands at 62 k-points) on 16 vCPUs (Intel Xeon).", "r²SCAN single point with band energies (18 atoms, 50 k-points, bands at 13 k-points, spin-polarised): 22 s on 4 vCPUs (Intel Xeon).", "r²SCAN+SOC single point with band energies, 2 runs (18 atoms, 50 k-points): 26 s (bands at 13 k-points) and 33 s (with a search for the band edges over many further k-points) on 16 vCPUs (Intel Xeon).", "Together these used 77 vCPU-minutes."]}}